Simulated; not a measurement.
{"formula": "WFeB", "space_group": "Pnma", "property": "dilute substitutional solute", "of": {"solute": "Mn"}, "method": {"name": "r²SCAN supercell, relaxed in a fixed cell and corrected for its strain", "program": "dft", "known_error": "In pure non-magnetic metals, plain r²SCAN missed 22 measured heats of solution by 0.13 eV on average and up to 0.5, 32 changes of volume by 0.6 Å³ and up to 3.8, with transition metals' the worst, and 18 bindings with a vacancy by 0.07 eV and up to 0.2, and all three heats at saturation were 0.3 to 0.7 eV too high; no compound was checked; no magnet was checked in this functional."}, "notes": ["One atom of Mn took the place of one of Fe or W or B in an antiferromagnetic supercell of 72 atoms that repeats every 9.4 Å, and the atoms were relaxed in the fixed cell. Each of three unlike sites was calculated.", "The values leave out spin–orbit coupling.", "The remaining notes are on the crystal's structure and ground state.", "r²SCAN puts the magnetic metals Cr, Fe and Co too low in energy beside many of their compounds, so one that has been made can seem unstable, most of all where that element is among its competing phases.", "r²SCAN can give a metal moments that are too large, or that the real one lacks, and can choose the wrong order."], "structure": {"cell": {"a": 5.798, "b": 3.145, "c": 6.884}, "sites": [["W", "4c", 0.0321, 0.25, 0.1695], ["Fe", "4c", 0.1398, 0.25, 0.5589], ["B", "4c", 0.2624, 0.25, 0.865]], "relaxed_in": "r²SCAN", "starting_structure": "a calculated one from the Materials Project"}, "values": {"replaces": "Fe", "heat_of_solution_from_its_element_eV": -0.18, "chemical_potential_of_the_replaced_atom_for_that_heat_from_its_element_eV": 0.0, "heat_of_solution_at_saturation_eV": 0.08, "change_of_volume_Å3_per_solute_atom": 0.4, "solute_moment_μB": 1.9}, "ground_state": {"method": "r²SCAN", "program": "dft", "energy_above_hull_meV_per_atom": 14, "magnetic_order": "antiferromagnetic"}, "notes_on_the_results": {"notes": ["Its heat of solution on Fe is −0.18 eV, counted from antiferromagnetic δ-Mn (space group Im-3m, lower in r²SCAN than its usual form), so dissolving it gives off heat. That is for the growth of the host that favours the solute most, with a chemical potential, counted from the element at 0 K, of 0.00 eV for Fe, in equilibrium with elemental Fe. The heat would be 0.11 eV on W and 2.12 eV on B, in the growth that favours each. So those differences needn't be site preferences. The Mn prefers the site of Fe to that of W by 0.29 eV where the host is grown poorest in Fe or W, and the site of Fe to that of W by 0.51 eV where it is poorest in B. At saturation the heat on Fe is 0.08 eV, with chemical potentials, counted from the elements at 0 K, of −0.26 eV for Mn and 0.00 eV for Fe, in equilibrium with solid W₂FeB₂ from the Materials Project and solid W₂MnB₂ from the Materials Project. The higher the heat at saturation, the less dissolves.", "With the Mn on Fe, relaxing moves the nearest atoms: 4 B by under 0.01 Å; 2 Fe by 0.01 Å outwards. The Mn stays on the site, and as nearest neighbours has 4 B at 2.14 to 2.24 Å and 2 Fe at 2.41 Å. By the cell's stress and the host's bulk modulus, each atom of Mn would swell the crystal by 0.4 Å³, or 4% of a mean atom's volume. The Mn has a moment of 1.93 μB. A real solute's may fluctuate or be screened, which this calculation can't show, and its size and heat depend on it. The cell has a net moment of 0.18 μB, against the solute's.", "On W the Mn would change the volume by −1.6 Å³, has a moment of 3.06 μB, and has 5 B at 2.30 to 2.52 Å and 6 Fe at 2.56 to 2.75 Å. On B it would change the volume by +7.3 Å³, has a moment of 0.87 μB, and has 4 Fe at 2.25 to 2.32 Å and 5 W at 2.39 to 2.50 Å.", "No site between the atoms was calculated. Each cell was relaxed again after the Mn had been pushed 0.3 Å off its place, so that no symmetry could hold it. That gained no more than 0.02 eV. A lower form may still have been missed. Zero-point motion and the entropy of vibrations are left out."]}, "run_times": {"this_property": ["Choice of a supercell: 2 s on 16 vCPUs (AMD EPYC).", "r²SCAN single point (12 atoms, 1,296 k-points, spin-polarised): 5 s on one H100 GPU.", "r²SCAN single point, 11 runs (spin-polarised): from 57 s (12 atoms, 1,296 k-points) to 15 min (72 atoms, 6×6×6 k-mesh) on 16 vCPUs, summing to 49 min.", "r²SCAN relaxation in a fixed cell, 9 runs (72 atoms, 24 k-points, spin-polarised): from 1.9 min (3 steps) to 4.9 min (7 steps) on 16 vCPUs, summing to 26 min.", "Together these used 20 vCPU-hours and 5 s of an H100.", "Its runs, timed or not, include those on the perfect crystal, but not any shared ones behind its elements' energies and its competing phases."]}}